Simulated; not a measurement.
{"formula": "LiSiON", "space_group": "Pca2_1", "property": "effective masses", "method": {"name": "r²SCAN without spin–orbit coupling or phonons, as the bare bands' conductivity masses, averaged over each edge's carriers at 300 K", "program": "The DFT code and BoltzTraP2 26.3.1", "known_error": "In our tests against HSE06 with spin–orbit coupling, r²SCAN's mean masses were 8% off for the electrons of 12 semiconductors and 13% off for the holes of nine, which were mostly too light."}, "notes": ["A carrier's mass is the harmonic mean over directions.", "The distance to the next band is the least at one k-point, among the states within 0.1 eV of the edge.", "Coordinates of k are in the reciprocal axes of the conventional cell.", "The remaining notes are on the crystal's structure and ground state.", "The gap in r²SCAN is typically 20 to 30% too narrow, by our tests."], "values": {"electron_mass_mₑ": 0.52, "electron_masses_by_direction_mₑ": {"along c": 0.48, "along a": 0.52, "along b": 0.55}, "electron_density_of_states_mass_mₑ": 0.51, "effective_density_of_conduction_states_at_300_K_per_cm3": 9.1e+18, "conduction_bottom_at": "Γ", "distance_to_the_next_conduction_band_eV": 1.03, "hole_mass_mₑ": 2.8, "hole_masses_by_direction_mₑ": {"along c": 1.9, "along b": 3.1, "along a": 4.8}, "hole_density_of_states_mass_mₑ": 4.6, "effective_density_of_valence_states_at_300_K_per_cm3": 2.5e+20, "valence_top_at": "near k = (0, 0.5, 0.48)", "distance_to_the_next_valence_band_eV": 0.0}, "structure": {"cell": {"a": 5.186, "b": 6.348, "c": 4.747}, "sites": [["Li", "4a", 0.0979, 0.1132, 0], ["Si", "4a", 0.0809, 0.6207, 0.0132], ["O", "4a", 0.0397, 0.1555, 0.5942], ["N", "4a", 0.1088, 0.5855, 0.6493]], "relaxed_in": "r²SCAN", "starting_structure": "a calculated one from the Materials Project"}, "ground_state": {"method": "r²SCAN", "program": "dft", "energy_above_hull_meV_per_atom": 0, "magnetic_order": "none"}, "run_times": {"this_property": ["r²SCAN single point with band energies, 2 runs (16 atoms, 72 k-points): 12 s (bands at 28 k-points) and 20 s (bands at 72 k-points) on 4 vCPUs (AMD EPYC).", "r²SCAN single point with band energies, 4 runs (16 atoms, 72 k-points): from 8 s (bands at 248 k-points) to 20 s (bands at 320 k-points) on 16 vCPUs, summing to 50 s.", "BoltzTraP2, band interpolation and Boltzmann transport (16 atoms, 5 bands, 592 irreducible k-points): 24 s on 4 vCPUs (AMD EPYC).", "Together these used 17 vCPU-minutes."]}}